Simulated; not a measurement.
{"formula": "Cu4P3Se4", "space_group": "P-1", "property": "refractive index and optical absorption", "method": {"name": "r²SCAN by independent particles, moved to HSE06's gap, without excitons, local fields, phonons or spin–orbit coupling", "program": "dft", "known_error": "In our tests on 54 crystals with direct gaps over 1.2 eV, it missed the refractive index measured below the gap by 3% on average, while Abbe numbers were about a quarter too high, and absorption near the edge was often only half the measured."}, "notes": ["Local fields, which are strong in a molecule or a molecular ion, would lower the index most along its bonds, and can halve the birefringence.", "The onsets share the error of HSE06's gap. In our tests on 80 compounds of Cu or Ag, HSE06 missed the measured gap by 0.35 eV on average, and was usually too narrow.", "Coordinates of k are in the reciprocal axes of the conventional cell.", "The remaining notes are on the crystal's structure and ground state.", "r²SCAN puts Cu's and Ag's filled d levels too high, so such a compound's gap is typically 0.6 to 1.1 eV too narrow, and can close."], "caution": "Some of these results are doubtful; see the notes after them.", "values": {"refractive_index_at_long_wavelengths": 3.03, "electronic_permittivity": 9.18, "refractive_index_at_589_nm": 3.67, "refractive_index_at_589_nm_by_polarisation": {"at 51° from b": 3.5, "at 31° from c": 3.55, "at 48° from a": 3.96}, "birefringence_at_long_wavelengths": 0.326, "birefringence_at_589_nm": 0.46, "abbe_number": null, "onset_of_direct_absorption_at_1_per_μm_eV": 1.98, "onset_above_band_gap_eV": 0.29, "onset_of_direct_absorption_at_10_per_μm_eV": 2.4, "direct_absorption_at_589_nm_per_μm": 3.9, "efficiency_of_an_ideal_solar_cell_0.5_μm_thick_by_direct_absorption_percent": 19.5}, "structure": {"cell": {"a": 6.439, "b": 7.077, "c": 10.609, "alpha": 73.28, "beta": 75.19, "gamma": 77.37}, "sites": [["Cu", "2i", 0.1144, 0.0857, 0.0931], ["Cu", "2i", 0.1472, 0.5102, 0.2572], ["Cu", "2i", 0.295, 0.7882, 0.6907], ["Cu", "2i", 0.3739, 0.1213, 0.2552], ["P", "2i", 0.096, 0.0255, 0.5678], ["P", "2i", 0.1527, 0.3932, 0.9779], ["P", "2i", 0.3328, 0.5604, 0.0466], ["Se", "2i", 0.1943, 0.8424, 0.2917], ["Se", "2i", 0.2315, 0.4522, 0.7527], ["Se", "2i", 0.2904, 0.275, 0.4373], ["Se", "2i", 0.2925, 0.878, 0.9089]], "relaxed_in": "r²SCAN", "starting_structure": "a calculated one from the Materials Cloud three-dimensional crystals database, as copied in the data set Massive Atomic Diversity"}, "ground_state": {"method": "r²SCAN", "program": "dft", "energy_above_hull_meV_per_atom": 7, "magnetic_order": "none"}, "notes_on_the_results": {"notes": ["Every transition is moved up by 0.66 eV, which makes the least direct gap 1.91 eV, as in HSE06. The band gap in HSE06 is 1.69 eV, and without phonons nothing is absorbed between the two.", "The transition across r²SCAN's least direct gap, at a point near k = (−0.45, 0.12, 0.2), is weak: its Kane energy 2|p|²/m is 0.12 eV, as a mean over polarisations. The first transition at that point whose mean Kane energy is 1 eV or more lies 1.39 eV higher.", "Some polarisation reaches 1 per μm at 1.94 eV, and at 2.03 eV all of them do, a spread of 0.09 eV. The first polarisation lies at 18° from b and the last at 26° from c, 80° apart.", "Up to 9 eV, the mean ε₂, smoothed, has peaks of 11 at 4.2 eV and 9.0 at 6.5 eV.", "Light of 589 nm lies above the direct gap, so the index there is the real part of a complex one, which we haven't tested and which can change fast with the wavelength. The mean index rises by 0.3850 from 656 to 486 nm, for an Abbe number of 7.0, which doesn't count, since the crystal absorbs at or near those wavelengths.", "Sunlight (AM1.5G) offers 22.8 mA/cm² above the band gap of 1.69 eV, of which a film 500 nm thick on a mirror, with no reflection at its front, absorbs 15.4 by direct transitions. With only the radiative loss of a perfect absorber with that gap, a film's efficiency would be 19.5%."]}, "run_times": {"this_property": ["HSE06 single point with band energies (22 atoms, 40 k-points, bands at 8 k-points): 89 s on 32 vCPUs (Intel Xeon).", "r²SCAN single point with independent-particle optics, 2 runs (22 atoms, 48 k-points): 32 s (1 k-point for the optics, 31 empty bands) and 26 min (85 empty bands) on 16 vCPUs (AMD EPYC).", "Together these used 7.9 vCPU-hours."]}}